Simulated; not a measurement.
{"formula": "SrCa5Br12", "space_group": "C2/m", "property": "relaxed structure and formation energy", "method": {"name": "r²SCAN+rVV10", "program": "dft", "known_error": "On layered crystals in our tests, it missed measured formation enthalpies by 0.08 eV per atom and volumes by 1.9% on average. Its competing phases and elements may have used any of our builds. Put on one zero, their energies agreed within 0.13 meV per atom in nine of ten, but about one magnetic run in fifty ended in another state."}, "notes": ["A learned potential took the relaxation's first steps, and DFT finished it. No distortion of lower symmetry was looked for, except any that an order of spins or orbitals brings, so the crystal may be unstable against one.", "The hull is built from a list of measured and predicted phases of these elements, in the same method. Most of those were relaxed by a learned potential and then loosely by DFT, which in a few left the potential's cell as it was.", "A label such as Ca1 counts that element's sites, in the structure's order.", "The formation energy is relative to fcc Sr (ferromagnetic in r²SCAN+rVV10, unlike the real metal; the moments lower that metal by about 8 meV per Sr atom), fcc Ca and solid Br₂.", "Our list of phases has no other structure of this formula, so none was compared.", "The gap of a halide in r²SCAN+rVV10 is typically 25 to 35% too narrow, by our tests."], "caution": "Some of these results are doubtful; see the notes after them.", "values": {"formation_energy_eV_per_atom": -2.306, "energy_above_hull_meV_per_atom": 13, "cohesive_energy_eV_per_atom": 4.02, "band_gap_eV": 4.98, "density_g_per_cm3": 3.5, "volume_Å3_per_atom": 32.87, "magnetic_order": "none", "dimensions_of_bonding": 2, "is_polar": false, "nearest_neighbours_Å": {"Ca–Br": 2.89, "Sr–Br": 3.03}, "neighbours": {"Sr": "6 Br at 3.03 Å [SrBr₆ octahedron, angles 85 to 95°]", "Ca1, Ca2 and Ca3": "6 Br at 2.89 to 2.92 Å [CaBr₆ octahedron, angles 84 to 95°]", "Br1 and Br3": "3 Ca at 2.90 to 2.92 Å", "Br2 and Br4": "2 Ca at 2.89 Å and 1 Sr at 3.03 Å"}, "lowest_mixture_of_other_formulas": [{"formula": "CaBr2", "space_group": "R-3m", "share_of_atoms": 0.833, "formation_energy_eV_per_atom": -2.298, "structure_is_from": "Alexandria"}, {"formula": "SrBr2", "space_group": "P4/n", "share_of_atoms": 0.167, "formation_energy_eV_per_atom": -2.424, "structure_is_from": "the Materials Project"}], "energy_above_that_mixture_meV_per_atom": 13}, "structure": {"cell": {"a": 7.414, "b": 12.84, "c": 12.674, "beta": 101.24}, "sites": [["Sr", "2a", 0, 0, 0], ["Ca", "2d", 0, 0.5, 0.5], ["Ca", "4g", 0, 0.3333, 0], ["Ca", "4h", 0, 0.1666, 0.5], ["Br", "4i", 0.125, 0, 0.3759], ["Br", "4i", 0.3056, 0, 0.8726], ["Br", "8j", 0.126, 0.3335, 0.3774], ["Br", "8j", 0.2165, 0.174, 0.1275]], "relaxed_in": "r²SCAN+rVV10", "before_relaxation": {"source": "a calculated one from the Alexandria database", "space_group": "C2/m", "cell": {"a": 7.522, "b": 13.054, "c": 13.997, "beta": 90.03}, "sites": [["Sr", "2a", 0, 0, 0], ["Ca", "2d", 0, 0.5, 0.5], ["Ca", "4g", 0, 0.3333, 0], ["Ca", "4h", 0, 0.1667, 0.5], ["Br", "4i", 0.1661, 0, 0.3904], ["Br", "4i", 0.3477, 0, 0.8866], ["Br", "8j", 0.1663, 0.3334, 0.3907], ["Br", "8j", 0.1739, 0.1738, 0.1133]]}}, "notes_on_the_results": {"notes": ["Through its 6 Br, Sr shares edges with 6 Ca. Through their 6 Br, Ca1 and Ca3 each share edges with 6 Ca. Through its 6 Br, Ca2 shares edges with 3 Sr and 3 Ca.", "The strongest bonds, judged by their lengths, form layers, and the shortest contact between those is Br–Br at 3.94 Å.", "The CaBr₂ in the mixture lies 7 meV per atom below a measured form, which is in space group Pnnm (COD 4031227).", "No moments survive from a start with parallel spins.", "Whether the band gap is direct is left open, since the calculated cell is nearly 3 copies of a smaller one, whose bands it folds together."]}, "run_times": {"relaxation_and_ground_state": ["The learned potential PET-MAD, first guess at the structure, which DFT may not use (18 atoms): 19 s on 4 vCPUs (AMD EPYC).", "r²SCAN+rVV10 single point (18 atoms, 18 k-points, spin-polarised): 15 s on 16 vCPUs (Intel Xeon).", "r²SCAN+rVV10 relaxation, 3 runs (18 atoms): from 9 s (18 k-points, 2 steps) to 12 s (63 k-points, 2 steps) on 16 vCPUs (Intel Xeon), summing to 32 s.", "r²SCAN+rVV10 single point with band energies, 3 runs (18 atoms, 18 k-points): from 9 s (bands at 18 k-points) to 14 s (bands at 53 k-points) on 16 vCPUs (Intel Xeon), summing to 33 s.", "Together these used 23 vCPU-minutes."]}}